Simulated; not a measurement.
{"film": "amorphous As₂Se₃", "guest": "Ir", "charge": "0", "method": "Plane-wave PAW DFT in our DFT code, at Γ, in fixed periodic cells with one added atom of the guest. Many starts were proposed by a learned potential, and r²SCAN found every structure here, with a cutoff of 330 eV, coarse grids and a held total spin. Energies are single points at those structures, with a free spin and the program's search for lower electronic states, in r²SCAN, r²SCAN+rVV10 and PBEsol at 570 eV, and in HSE06 and DD-PBE0 at 510 eV. (The cutoffs are smooth, and the program's warnings quote their upper ends, 10% higher.) Another method may prefer another site, spin or path than r²SCAN's. DD-PBE0 is PBE0 with 1/ε∞ of exact exchange, here 0.13. A full shell with a wide gap was tested for a magnetic state only in r²SCAN. There is no spin–orbit coupling, and no thermal or zero-point term. A cell's highest filled and lowest empty Kohn–Sham levels are given where they lie at the guest, shifted for its images, which can put them outside the gap.", "cells": "The film is modelled by 6 periodic cells, with no surface, which were chosen from 10 for a low energy and a wide gap. First a learned NEP potential quenched them from the melt at a median rate of about 0.5 K/ps under 0.3 GPa, and the learned PET-MAD-S 1.6 annealed those. r²SCAN, in an earlier build of our DFT code, then aged each by keeping whichever of over 100 local disturbances lowered it, and r²SCAN+rVV10 relaxed it to zero stress. This record uses 2 of them.", "check_against_measurements": "This film and charge haven't been checked. In the method's main check, which it missed, singly charged ions' barriers in SiO₂ and As₂Se₃ were about a quarter too low. Six looser comparisons were from 56% too low to 31% too high, and four disputed or doubtful measurements were missed by factors of 2 to 9.", "known_errors": "Cells' barriers scatter by a median 21% of their mean. A missed chain leaves a barrier too high, and a missed site too low. Searched twice as hard from another seed, 11 barriers under 2.8 eV moved by a mean of 7% (37% at worst). Higher ones are usually too high: 11 moved by a mean of 12% (39% at worst), mostly downwards. The RPA, at r²SCAN's structures, differed from 113 full shells' barriers by a mean of 4%, and VASP's r²SCAN from 14 barriers by 1%. In cells four times as large, 9 barriers at charge +1 moved by a mean of 1.4%, and 3 other saddles weren't found again. Real films have rarer and deeper traps, and other defects, than a few small cells do.", "film_alone": {"atoms_in_a_cell": {"As": 42, "Se": 63}, "density_g_per_cm3": 4.47, "r²SCAN_permittivity_at_Γ_as_a_median_of_three_cells": {"static": 10.57, "optical": 7.47}, "gap_at_Γ_eV": {"r²SCAN": 1.52, "r²SCAN+rVV10": 1.5, "PBEsol": 1.23, "HSE06": 2.0, "DD-PBE0": 2.0}, "flaws_summed_over_these_cells": {"As with 4 bonds": 1, "Se with 3 bonds": 2, "Se with 1 bonds": 1}}, "definitions": "A cell's barrier is the highest top on the lowest chain of hops found that takes the guest from its lowest site to a site at least 10 Å away, and counts from the lowest site. The search, in r²SCAN, pulled the guest from the low sites in many directions, ran elastic bands between some of them, converged the saddles that mattered, and relaxed to both sides of each. The other methods were run only at the first site and r²SCAN's one or two highest tops, so they can miss their own highest. It's that atom's own barrier, with no field and no other defect. The charge is the whole cell's, and the barrier has no correction for its images. The film's strain energy is that of its atoms as they stand, with the guest taken away, over the untouched film. Its lasting change compares the last site with the first, each emptied and relaxed. Two of the film's atoms count as bonded up to 0.33 Å over their covalent radii's sum, unless both are Si, Ge, B or P and they share two or more N, O or C neighbours. A bond is listed as broken or made only if their distance also changes by over 0.5 Å, and a metal's contacts with metals, Si or Ge aren't listed.", "this_charge's_mean_energy_over_the_stablest_at_mid-gap_eV": {"r²SCAN": 0.49, "HSE06": 0.53}, "mean_barrier_eV": {"r²SCAN": 2.56, "r²SCAN+rVV10": 2.58, "PBEsol": 2.58, "HSE06": 2.58, "DD-PBE0": 2.48}, "methods_spread_percent_of_r²SCAN's": 4, "methods_agree_on_the_cells'_order": true, "rates": {"about": "log₁₀ of the rate a second of such a move, from each method's mean barrier, with an assumed prefactor of 10¹³ a second, no field, and the film and the charge unchanged. An error of 0.2 eV is 1.5 powers of ten at 400 °C.", "100 °C": {"r²SCAN": -21.6, "r²SCAN+rVV10": -21.8, "PBEsol": -21.8, "HSE06": -21.8, "DD-PBE0": -20.5, "r²SCAN's_slowest_and_fastest_cells": [-24.0, -19.1]}, "400 °C": {"r²SCAN": -6.2, "r²SCAN+rVV10": -6.3, "PBEsol": -6.3, "HSE06": -6.3, "DD-PBE0": -5.6, "r²SCAN's_slowest_and_fastest_cells": [-7.5, -4.8]}}, "by_cell": {"cell 1": {"search": "4 paths that a learned potential proposed, 412 pulls (168 of them drawing together atoms of the film that had lost a bond) and 14 bands met 374 sites and 39 converged saddles, in 28,088 force calls, of which the last 4,568 gained little or nothing.", "barrier_eV": {"r²SCAN": 2.37, "r²SCAN+rVV10": 2.42, "PBEsol": 2.57, "HSE06": 2.32, "DD-PBE0": 2.29}, "r²SCAN": {"lowest_site": {"film's_bonds_changed": {"broken": {"As–Se": 4, "Se–Se": 2}, "made": {"As–Se": 4}}, "neighbours_Å": "As 2.43, Se 2.45, As 2.46, Se 2.50, Se 2.52, Se 2.52", "guest's_Bader_charge_e": 0.13, "cell's_moment_μB": 1.0, "guest's_Hirshfeld_moment_μB": 0.15, "lowest_empty_level": {"over_the_film's_valence_edge_eV": 0.15, "share_on_the_guest": 0.13}, "film's_strain_energy_eV": 3.7, "atoms_within_3.6_Å_of_the_guest_xyz": "As 1.71 -1.39 -1.04; Se -1.76 -0.51 -1.63; As -1.00 -1.76 1.40; Se 0.59 1.95 -1.44; Se 1.46 0.79 1.89; Se -1.63 1.59 1.09"}, "highest_top": {"distance_from_the_lowest_site_Å": 4.0, "film's_bonds_changed_since_then": {"broken": {"As–Se": 4}, "made": {"As–Se": 3, "Se–Se": 1}}, "neighbours_Å": "Se 2.41, Se 2.43, As 2.44, Se 2.49, Se 2.52", "guest's_Bader_charge_e": 0.07, "cell's_moment_μB": 1.0, "guest's_Hirshfeld_moment_μB": 0.37, "highest_filled_level": {"over_the_film's_valence_edge_eV": 0.59, "share_on_the_guest": 0.22}, "lowest_empty_level": {"over_the_film's_valence_edge_eV": 1.08, "share_on_the_guest": 0.28}, "film's_strain_energy_eV": 2.61, "atoms_within_3.6_Å_of_the_guest_xyz": "Se -0.15 2.34 0.57; Se 0.66 -0.78 2.21; As 1.74 -1.18 -1.24; Se -2.26 -0.62 0.85; Se 0.45 0.77 -2.36; As 1.51 2.57 -1.10; Se -1.23 -2.58 -1.88"}, "hops": [{"top_eV": 1.65, "neighbours_at_the_top_Å": "Se 2.47, As 2.48, As 2.50, Se 2.51, As 2.51, Se 2.58", "next_site_eV": 0.42, "neighbours_there_Å": "As 2.40, As 2.46, Se 2.48, Se 2.48, Se 2.49, Se 2.62", "guest_moves_Å": 0.3, "film's_largest_move_Å": 2.1, "lesser_sites_passed": 2}, {"top_eV": 1.73, "neighbours_at_the_top_Å": "As 2.33, As 2.37, Se 2.41, Se 2.43", "next_site_eV": 0.97, "neighbours_there_Å": "As 2.41, Se 2.47, As 2.48, Se 2.53, Se 2.61, Se 2.63", "guest_moves_Å": 3.1, "film's_largest_move_Å": 1.1, "lesser_sites_passed": 7}, {"top_eV": 2.37, "neighbours_at_the_top_Å": "Se 2.41, Se 2.43, As 2.44, Se 2.49, Se 2.52", "next_site_eV": 0.9, "neighbours_there_Å": "Se 2.43, Se 2.46, As 2.48, Se 2.53, Se 2.54, Se 2.60", "guest_moves_Å": 3.7, "film's_largest_move_Å": 2.9, "lesser_sites_passed": 2}, {"top_eV": 1.73, "top_is": "the highest point of a pull or a band, as no saddle converged", "neighbours_at_the_top_Å": "Se 2.39, Se 2.50, Se 2.54, Se 2.55, As 2.57, Se 2.60", "next_site_eV": 0.23, "neighbours_there_Å": "As 2.37, Se 2.46, Se 2.47, Se 2.48, Se 2.50, Se 2.58", "guest_moves_Å": 1.5, "film's_largest_move_Å": 1.4}, {"top_eV": 2.26, "neighbours_at_the_top_Å": "Se 2.40, Se 2.40, As 2.40, Se 2.41", "next_site_eV": 0.97, "neighbours_there_Å": "As 2.42, Se 2.44, Se 2.48, Se 2.50, Se 2.51, As 3.09", "guest_moves_Å": 1.9, "film's_largest_move_Å": 2.0, "lesser_sites_passed": 5}, {"top_eV": 2.11, "top_is": "the highest point of a pull or a band, as no saddle converged", "neighbours_at_the_top_Å": "Se 2.44, Se 2.44, Se 2.44, As 2.53, As 2.54", "next_site_eV": 1.1, "neighbours_there_Å": "As 2.42, Se 2.43, Se 2.47, Se 2.50, Se 2.55, Se 2.65", "guest_moves_Å": 4.0, "film's_largest_move_Å": 1.9, "lesser_sites_passed": 5}], "film's_bonds_changed_at_the_end": {"broken": {"As–Se": 7}, "made": {"As–Se": 5, "Se–Se": 1}}, "lasting_change_in_the_film_eV": -0.03}}, "cell 2": {"search": "707 pulls (307 of them drawing together atoms of the film that had lost a bond) and 19 bands met 649 sites and 30 converged saddles, in 47,740 force calls, of which the last 8,922 gained little or nothing.", "barrier_eV": {"r²SCAN": 2.74, "r²SCAN+rVV10": 2.74, "PBEsol": 2.58, "HSE06": 2.85, "DD-PBE0": 2.67}, "r²SCAN": {"lowest_site": {"film's_bonds_changed": {"broken": {"As–Se": 10}, "made": {"As–Se": 8}}, "neighbours_Å": "As 2.37, As 2.41, Se 2.48, Se 2.50, Se 2.50, Se 2.60", "guest's_Bader_charge_e": 0.06, "cell's_moment_μB": 1.0, "guest's_Hirshfeld_moment_μB": 0.04, "film's_strain_energy_eV": 2.76, "atoms_within_3.6_Å_of_the_guest_xyz": "As -2.23 0.17 0.77; As 1.09 1.36 1.66; Se 2.28 -0.68 -0.73; Se 0.12 -2.22 1.14; Se 0.08 2.09 -1.37; Se -1.13 -0.93 -2.14; As 2.58 -1.97 1.51"}, "highest_top": {"distance_from_the_lowest_site_Å": 7.1, "film's_bonds_changed_since_then": {"broken": {"As–Se": 9}, "made": {"As–As": 1, "As–Se": 10}}, "neighbours_Å": "As 2.38, Se 2.44, Se 2.44, Se 2.47, As 2.54", "guest's_Bader_charge_e": 0.02, "cell's_moment_μB": 1.0, "guest's_Hirshfeld_moment_μB": 0.31, "film's_strain_energy_eV": 2.53, "atoms_within_3.6_Å_of_the_guest_xyz": "As 1.38 1.44 1.29; Se -0.04 1.23 -2.10; Se -2.36 0.26 0.55; Se 1.90 -1.27 -0.95; As -1.01 -0.71 2.22; Se -1.61 -2.27 -2.06"}, "hops": [{"top_eV": 2.12, "top_is": "the highest point of a pull or a band, as no saddle converged", "neighbours_at_the_top_Å": "As 2.40, As 2.41, Se 2.48, Se 2.52, Se 2.54, Se 2.61", "next_site_eV": 0.86, "neighbours_there_Å": "As 2.39, As 2.41, Se 2.49, Se 2.50, Se 2.50, Se 2.69", "guest_moves_Å": 0.3, "film's_largest_move_Å": 1.8}, {"top_eV": 2.17, "top_is": "the highest point of a pull or a band, as no saddle converged", "neighbours_at_the_top_Å": "As 2.41, As 2.42, Se 2.49, Se 2.50, Se 2.51, Se 2.55", "next_site_eV": 0.22, "neighbours_there_Å": "As 2.38, As 2.42, Se 2.48, Se 2.49, Se 2.50, Se 2.58", "guest_moves_Å": 0.1, "film's_largest_move_Å": 1.1, "lesser_sites_passed": 2}, {"top_eV": 2.72, "neighbours_at_the_top_Å": "As 2.38, As 2.38, Se 2.49, Se 2.58, Se 2.82, As 2.95", "next_site_eV": 1.26, "neighbours_there_Å": "Se 2.40, As 2.43, Se 2.45, Se 2.52, Se 2.54, As 2.55", "guest_moves_Å": 4.2, "film's_largest_move_Å": 3.6, "lesser_sites_passed": 9}, {"top_eV": 2.43, "top_is": "the highest point of a pull or a band, as no saddle converged", "neighbours_at_the_top_Å": "Se 2.36, As 2.40, As 2.44, Se 2.47, Se 2.68, Se 2.71", "next_site_eV": 1.01, "neighbours_there_Å": "As 2.41, Se 2.45, Se 2.45, Se 2.49, Se 2.50, Se 2.69", "guest_moves_Å": 1.5, "film's_largest_move_Å": 2.7}, {"top_eV": 2.74, "neighbours_at_the_top_Å": "As 2.38, Se 2.44, Se 2.44, Se 2.47, As 2.54", "next_site_eV": 0.32, "neighbours_there_Å": "As 2.39, Se 2.41, Se 2.48, Se 2.51, Se 2.54, Se 2.60, As 3.16", "guest_moves_Å": 6.2, "film's_largest_move_Å": 3.7, "lesser_sites_passed": 27}, {"top_eV": 1.34, "neighbours_at_the_top_Å": "Se 2.34, As 2.45, As 2.46, Se 2.48, Se 2.52", "next_site_eV": 1.28, "neighbours_there_Å": "Se 2.36, As 2.44, Se 2.45, As 2.46, Se 2.46", "guest_moves_Å": 1.2, "film's_largest_move_Å": 1.6, "lesser_sites_passed": 2}], "film's_bonds_changed_at_the_end": {"broken": {"As–Se": 20}, "made": {"As–Se": 20}}, "lasting_change_in_the_film_eV": -0.23}}}, "doubts": ["Some of these results are doubtful; see the notes after them."], "notes_on_the_results": {"doubts": ["At the lowest site in cell 1, the guest binds to or undoes a flaw of the cell's own (As with 4 bonds), which may hold some of the charge, and may be rarer in a real film.", "At the lowest site in cell 2, in r²SCAN, r²SCAN+rVV10 and PBEsol, a hole lies in the film, or in a new bond between its anions.", "At the lowest site in cell 2, in HSE06 and DD-PBE0, much of the spin lies in the film, away from the guest."]}, "run_times": ["further relaxations at one charge, in r²SCAN at the searches' cutoff, in our DFT code, 2 runs (106 atoms): 259 to 260 s each on one H100.", "a stretch of the search for hops, in r²SCAN at the searches' cutoff, in our DFT code, 7 runs (106 atoms): 740 to 4,300 s each on one H100.", "searches for saddles and their ends with a learned potential, and not DFT, 4 runs (106 atoms): 395 to 487 s each on one shared H100.", "saddles from proposed paths, in r²SCAN at the searches' cutoff, in our DFT code (106 atoms): 405 s on one H100.", "single points in r²SCAN, with the search for lower states, in our DFT code, 8 runs (105 to 106 atoms): 171 to 3,074 s each on 8 vCPUs (AMD EPYC 9755).", "single points in r²SCAN, then r²SCAN+rVV10, then PBEsol, with the search for lower states, in our DFT code, 6 runs (106 atoms): 847 to 1,188 s each on 8 vCPUs (AMD EPYC 9755).", "single points in HSE06, then DD-PBE0, with the search for lower states, in our DFT code, 6 runs (106 atoms): 49 to 72 s each on one H100.", "relaxations of the film with the guest taken out, in r²SCAN at the searches' cutoff, in our DFT code, 2 runs (105 atoms): 624 to 800 s each on 4 vCPUs (AMD EPYC 9755)."]}